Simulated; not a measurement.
{"formula": "Ba4Pd", "space_group": "P2/m", "property": "Bader charges", "method": {"name": "r²SCAN+rVV10, with Bader's analysis of the density", "program": "our DFT code", "known_error": "In our tests on over 100 crystals, our DFT code's and VASP's mean charges of an element differed by 0.01 e in the median, and by about 0.3 e at most, in perchlorates, where our DFT code's match a calculation with all the electrons."}, "notes": ["Sites are numbered by element in the order of the structure's list, and are given only where an element's atoms differ by 0.05 e or more.", "A Bader charge is not an oxidation state: in a salt it's usually smaller, and in an alloy it also counts how the atoms share the space.", "Our own script averages the atoms' charges, and gives any maximum of the density on a bond between two like atoms of a non-metal or metalloid to those atoms.", "Electrons between the atoms, as in an electride, count as an atom's unless the density has a maximum there.", "The remaining notes are on the crystal's structure and ground state.", "r²SCAN+rVV10 can give a metal moments that are too large, or that the real one lacks, and can choose the wrong order."], "structure": {"cell": {"a": 7.475, "b": 4.728, "c": 7.491, "beta": 97.2}, "sites": [["Ba", "2m", 0.266, 0, 0.7125], ["Ba", "2n", 0.224, 0.5, 0.1991], ["Pd", "1a", 0, 0, 0]], "relaxed_in": "r²SCAN+rVV10", "starting_structure": "a calculated one from the Open Quantum Materials Database"}, "values": {"mean_charges_e": {"Ba": 0.47, "Pd": -1.86}, "charges_of_unlike_sites_e": {"Ba1": 0.38, "Ba2": 0.55}, "mean_basin_volumes_Å3": {"Ba": 54.1, "Pd": 46.4}}, "ground_state": {"method": "r²SCAN+rVV10", "program": "our DFT code", "energy_above_hull_meV_per_atom": 0, "magnetic_order": "ferromagnetic"}, "run_times": {"this_property": ["Our DFT code, r²SCAN+rVV10 single point with Bader charges (5 atoms, 336 k-points, spin-polarised): 3.6 min on 16 vCPUs (AMD EPYC)."]}}